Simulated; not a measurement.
{"formula": "K2MgSi4O10", "space_group": "P-1", "property": "band gap", "method": {"name": "HSE06, without phonons or spin–orbit coupling, but for the values that name the coupling", "program": "dft"}, "notes": ["Coordinates of k are in the reciprocal axes of the conventional cell."], "structure": {"cell": {"a": 7.111, "b": 8.207, "c": 9.93, "alpha": 105.16, "beta": 101.78, "gamma": 112.68}, "sites": [["K", "2i", 0.1778, 0.3113, 0.4974], ["K", "2i", 0.2345, 0.7321, 0.9172], ["Mg", "2i", 0.2392, 0.1866, 0.0888], ["Si", "2i", 0.1125, 0.8769, 0.2389], ["Si", "2i", 0.2759, 0.5984, 0.2862], ["Si", "2i", 0.3082, 0.1268, 0.7609], ["Si", "2i", 0.4285, 0.8135, 0.6308], ["O", "2i", 0.0764, 0.1255, 0.689], ["O", "2i", 0.0806, 0.926, 0.0941], ["O", "2i", 0.1123, 0.6702, 0.206], ["O", "2i", 0.176, 0.3756, 0.2113], ["O", "2i", 0.276, 0.9168, 0.6628], ["O", "2i", 0.2935, 0.6544, 0.4612], ["O", "2i", 0.342, 0.0338, 0.3725], ["O", "2i", 0.3688, 0.1667, 0.9317], ["O", "2i", 0.4694, 0.718, 0.7446], ["O", "2i", 0.4824, 0.2849, 0.7179]], "relaxed_in": "r²SCAN", "starting_structure": "a guess, made by putting other elements into another crystal's structure, and relaxing or resizing it with learned potentials"}, "values": {"band_gap_eV": 6.16, "gap_type": "indirect", "valence_top_at": "zone-boundary point k = (0.5, −0.5, 0)", "conduction_bottom_at": "Γ", "least_direct_gap_eV": 6.21, "least_direct_gap_at": "Γ", "band_gap_with_spin_orbit_eV": 6.16}, "ground_state": {"method": "r²SCAN", "program": "dft", "energy_above_hull_meV_per_atom": 0, "band_gap_eV": 5.04, "magnetic_order": "none"}, "notes_on_the_results": {"notes": ["Spin–orbit coupling doesn't change the gap in r²SCAN on this structure, and so is taken not to change HSE06's."], "on_the_method": {"known_error": "In our tests on 19 crystals other than halides to which it gave over 6 eV, HSE06 missed the measured gap, mostly an edge of absorption, by 0.65 eV on average, and was usually too narrow."}}, "run_times": {"this_property": ["HSE06 single point with band energies (34 atoms, 18 k-points, bands at 6 k-points): 45 s on 16 vCPUs (Intel Xeon).", "r²SCAN+SOC single point with band energies (34 atoms, 24 k-points, with a search for the band edges over many further k-points): 52 s on 16 vCPUs (Intel Xeon).", "Together these used 26 vCPU-minutes.", "Of these, the runs added for a study of the band edges with spin–orbit coupling (methods run: r²SCAN+SOC) used 14 vCPU-minutes.", "A calculation may also rest on runs that weren't added for it."]}}